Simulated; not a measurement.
{"formula": "Ca2Zn3", "space_group": "Cmcm", "property": "plasma frequency and Fermi velocity", "method": {"name": "r²SCAN", "program": "The DFT code and BoltzTraP2 26.3.1", "known_error": "In our tests on 28 metals, its plasma frequencies missed the measured ones by 13% in the median and were mostly too high, most of all in the magnets Fe and FeSn, at 1.7 and 2.6 times the measured."}, "notes": ["BoltzTraP2 interpolated the bands from 1116 irreducible k-points. The sums over the Fermi surface are at 300 K, without spin–orbit coupling. The plasma frequency is Drude's, unscreened. All electrons are taken to have one mean free path λ, which isn't calculated. Correlations that make electrons heavier are left out."], "values": {"plasma_frequency_eV": 4.71, "rms_fermi_velocity_1e5_m_per_s": 5.3, "resistivity_times_mean_free_path_1e-16_ohm_m2": 13.0, "lowest_plasma_frequency_eV": 3.82, "highest_plasma_frequency_eV": 5.4, "resistivity_times_mean_free_path_along_best_axis_1e-16_ohm_m2": 9.89, "resistivity_times_mean_free_path_along_worst_axis_1e-16_ohm_m2": 18.2}, "structure": {"cell": {"a": 3.94, "b": 27.002, "c": 4.405}, "sites": [["Ca", "4c", 0, 0.0698, 0.25], ["Ca", "4c", 0, 0.795, 0.25], ["Zn", "4c", 0, 0.3831, 0.25], ["Zn", "4c", 0, 0.4765, 0.25], ["Zn", "4c", 0, 0.6667, 0.25]], "relaxed_in": "r²SCAN", "starting_structure": "a calculated one from the Alexandria database"}, "ground_state": {"method": "r²SCAN", "program": "dft", "energy_above_hull_meV_per_atom": 21, "magnetic_order": "none"}, "notes_on_the_results": {"notes": ["The plasma frequency is 5.40 eV along c, 4.78 along a and 3.82 along b, with a root mean square of 4.71. On their own k-mesh, these sums have 0.71 states per eV and atom at the Fermi level.", "The resistivity times λ is 9.89 × 10⁻¹⁶ Ω m² along c, 13.5 along a and 18.2 along b, with a harmonic mean of 13.0.", "The remaining notes are on the crystal's structure and ground state.", "Another structure of this formula, one from Alexandria in space group Immm, lies 16 meV per atom below the crystal."]}, "run_times": {"this_property": ["r²SCAN single point with band energies, 8 runs (10 atoms, 200 k-points): from 13 s (bands at 85 k-points) to 26 s (bands at 320 k-points) on 16 vCPUs (AMD EPYC), summing to 2.6 min.", "BoltzTraP2, band interpolation and Boltzmann transport, 4 runs (10 atoms, 11 bands): from 6 s (85 irreducible k-points) to 11 s (1,116 irreducible k-points) on 4 vCPUs (AMD EPYC), summing to 31 s.", "Together these used 44 vCPU-minutes."]}}